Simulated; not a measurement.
{"property": "how strain changes a hop's barrier", "host": "zinc-blende BN", "formula": "BN", "defect": "an interstitial F", "symbol": "F_i", "method": "Plane-wave PAW DFT, in a supercell of 256 sites with one k-point away from Γ, Gaussian smearing of 0.01 eV and no symmetry, at 0 K and without vibrations, dispersion or spin–orbit coupling. The starts are the lowest form and the highest saddle of the lowest path for long-range travel that a search with elastic bands had found in r²SCAN, without strain and with an older build. r²SCAN relaxed the atoms to 0.005 eV/Å without strain, and to 0.01 at each strain of the series. The saddle, to twice those forces, came from a minimum-mode search that tested its curvature and order once but not its ends, and was mostly followed by relaxations across that mode and our own Newton steps along it. HSE06 and PBEsol each moved the atoms again, without strain. Each method has its own lattice and elastic constants, and its cutoff's middle is 570 eV in r²SCAN, 510 eV in HSE06 and 510 eV in PBEsol. Each relaxed cell was searched for lower electronic states. A strained one starts from the unstrained structure and magnetic order, so another form may come lower under strain. Dipoles come from the stress less the perfect supercell's, averaged over the defect's own symmetry. Charged formation energies have Kumagai and Oba's correction, with r²SCAN's static permittivity and its slope in the strain. Their dipoles take the band edge's own slope, in place of the program's estimated offset. A barrier is a plain difference of energies.", "known_error": "This kind missed its check against measurements. The main methods missed five measured migration volumes, all small, by 93% of their mean size on average. Only one was in a host with a gap, germanium, where r²SCAN has the right sign but over twice the size. No saddle's anisotropy was checked. A migration volume can depend on the supercell's size, mostly in oxides and Ge. In r²SCAN a larger supercell changed 13 of 77 migration volumes by over 10% and 0.5 Å³, with a median of 19% among those. Ten of them were among the 32 in oxides, and two among the five in Ge.", "definitions": "Strain and stress are positive in tension. The conventional cell's a lies along x and its b in the plane of x and y, and tensors are listed as xx, yy, zz, yz, xz and xy. The elastic dipole is minus the formation energy's slope in the strain, with the atoms' chemical potentials fixed. The relaxation volume is that energy's slope in the pressure, where 1 Å³ is 6.24 meV/GPa. It's the crystal's change of volume at a fixed number of sites. An atom's listed neighbours are only its nearest, and may leave out bonds that are over about a tenth longer. A charged defect's values depend on where its electrons go, and have the Fermi level tied to the valence band's top unless they name the conduction band. Where a strain splits either edge, dipoles and slopes take its mean. The barrier is the saddle's energy over the lowest form's, which needn't lie beside it, and leaves out the defect's formation. The migration dipole is the saddle's less the mean over the lowest form's orientations, and a positive migration volume means that pressure raises the barrier. Under biaxial strain the crystal is a film on the named plane with a free face, and under uniaxial stress a bar along the named direction with free sides, both by linear elasticity. Slopes are for the printed orientation under each equivalent plane or direction. The series takes at each sign the one that lowers the energy most, as if the defect could turn, and does so for the form and the saddle separately, so it gives the easiest copy of this hop, which needn't be enough for long-range travel. The barrier's slopes hold only while a strain splits the lowest form's orientations by less than kT.", "notes": ["In the search its energy depended noticeably on the supercell's size.", "This charge needn't be the stable one at a given Fermi level."], "host_crystal": {"space_group": "F-43m", "a_b_c_Å": {"r²SCAN": [3.61, 3.61, 3.61], "HSE06": [3.596, 3.596, 3.596], "PBEsol": [3.606, 3.606, 3.606]}, "volume_per_atom_Å3": {"r²SCAN": 5.88, "HSE06": 5.81, "PBEsol": 5.86}, "bulk_modulus_GPa": {"r²SCAN": 390, "HSE06": 404, "PBEsol": 386}, "elastic_constants_in_r²SCAN_GPa": {"C11": 823, "C12": 174, "C44": 467}, "band_gap_eV": {"r²SCAN": 5.0, "HSE06": 5.8, "PBEsol": 4.29}, "gap_under_pressure_meV_per_GPa": {"r²SCAN": 3.3, "HSE06": 3.3, "PBEsol": 2.7}}, "lowest_form": {"charge": -1, "net_spin_μB": 0, "structure_in_r²SCAN": {"point_group_within_0.04_Å": "-43m", "in_words": "One F lies between the sites, with 4 B at 1.59 Å.", "nearest_atoms_Å": ["F 0.00 0.00 0.00", "B -0.92 -0.92 -0.92", "B 0.92 0.92 -0.92", "B 0.92 -0.92 0.92", "B -0.92 0.92 0.92"]}, "Bader_charges_and_volumes_in_r²SCAN": "F -0.93 e and 5.6 Å³; the perfect host's B +2.26 e and 1.5 Å³; the perfect host's N -2.26 e and 10.3 Å³", "elastic_dipole_eV": {"r²SCAN": [29.1, 29.1, 29.1, 0.0, 0.0, 0.0], "HSE06": [29.3, 29.3, 29.3, 0.0, 0.0, 0.0], "PBEsol": [28.3, 28.3, 28.3, 0.0, 0.0, 0.0]}, "relaxation_volume_Å3": {"r²SCAN": 11.9, "HSE06": 11.6, "PBEsol": 11.7}, "relaxation_volume_with_the_Fermi_level_at_the_conduction_band_Å3": {"r²SCAN": 11.4, "HSE06": 11.1, "PBEsol": 11.3}}, "saddle": {"charge": -1, "net_spin_μB": 0, "structure_in_r²SCAN": {"point_group_within_0.04_Å": "m", "in_words": "One F has 1 B at 1.25 Å, and lies 0.69 Å from a site of B, which in the perfect crystal has 4 neighbours at a mean 1.56 Å. One B has 1 F at 1.25 Å and 3 N at 1.54 to 1.55 Å, and lies 0.57 Å from a site of B, which in the perfect crystal has 4 neighbours at a mean 1.56 Å. One N lies between the sites, with 3 B at 1.44 to 1.46 Å. A site of N, which in the perfect crystal has 4 neighbours at a mean 1.56 Å, is empty, with 1 F at 0.91 Å, 3 B at 1.60 to 1.62 Å and 1 B at 2.13 Å from its middle.", "nearest_atoms_Å": ["B 0.93 -0.91 -0.91", "F 0.11 -0.25 -0.25", "N -0.76 0.84 0.84", "B 0.50 1.33 1.33", "B -1.27 1.33 -0.43", "B -1.27 -0.43 1.33", "N 1.65 0.27 -1.60", "N 1.65 -1.60 0.27", "N -0.22 -1.65 -1.65"]}, "Bader_charges_and_volumes_in_r²SCAN": "F -0.89 e and 7.1 Å³; B +2.29 e and 1.3 Å³; N -2.23 e and 8.8 Å³", "elastic_dipole_eV": {"r²SCAN": [32.9, 34.4, 34.4, 24.3, -19.9, -19.9], "HSE06": [32.8, 34.5, 34.5, 24.4, -19.7, -19.7], "PBEsol": [31.1, 32.5, 32.5, 22.7, -18.5, -18.5]}, "relaxation_volume_Å3": {"r²SCAN": 13.9, "HSE06": 13.4, "PBEsol": 13.3}, "relaxation_volume_with_the_Fermi_level_at_the_conduction_band_Å3": {"r²SCAN": 13.4, "HSE06": 12.9, "PBEsol": 12.9}}, "hop": {"largest_moves_between_its_ends": "F by (0.0, 1.8, -1.8) Å", "barrier_eV": {"r²SCAN": 1.23, "HSE06": 1.21, "PBEsol": 1.28}, "migration_dipole_eV": {"r²SCAN": [3.7, 5.3, 5.3, 24.3, -19.9, -19.9], "HSE06": [3.5, 5.2, 5.2, 24.4, -19.7, -19.7], "PBEsol": [2.8, 4.2, 4.2, 22.7, -18.5, -18.5]}, "migration_volume_Å3": {"r²SCAN": 2.0, "HSE06": 1.8, "PBEsol": 1.5}, "slopes_of_the_barrier": {"meV_per_%_of_biaxial_strain": {"(0 0 1), (0 1 0)": {"r²SCAN": -68, "HSE06": -64, "PBEsol": -51}, "(1 0 0)": {"r²SCAN": -91, "HSE06": -88, "PBEsol": -71}}, "meV_per_%_of_strain_under_uniaxial_stress": {"[1 1 0], [1 0 1]": {"r²SCAN": 164, "HSE06": 163, "PBEsol": 157}, "[1 -1 0], [1 0 -1]": {"r²SCAN": -232, "HSE06": -228, "PBEsol": -208}, "[0 1 1]": {"r²SCAN": -287, "HSE06": -286, "PBEsol": -261}, "[0 1 -1]": {"r²SCAN": 196, "HSE06": 197, "PBEsol": 189}}}, "classical_rates_with_an_assumed_prefactor_of_1e13_per_s": {"at_400_°C": {"log10_of_hops_per_s": {"r²SCAN": 3.8, "HSE06": 4.0, "PBEsol": 3.4}, "factor_at_1_GPa_of_pressure": {"r²SCAN": 0.81, "HSE06": 0.82, "PBEsol": 0.85}, "range_of_the_methods_in_decades": 0.5}}}, "agreement_of_the_methods": "Each of the defect's volumes and slopes has 3 methods. Of the 11 that aren't close to zero, they agree on every sign, and their range is a median 4% of the largest size.", "series_in_r²SCAN": {"hydrostatic_pressure": {"volume_change_%": [-1.5, 0.0, 1.5], "pressure_GPa": [6.04, 0.0, -5.69], "lowest_form": {"mean_distance_from_F_to_its_4_nearest_B_Å": [1.586, 1.593, 1.601]}, "saddle": {"mean_distance_from_F_to_its_1_nearest_B_Å": [1.246, 1.248, 1.25]}, "barrier_eV": [1.297, 1.227, 1.153]}, "biaxial_strain_on_(0 0 1)_unless_another_is_named": {"strain_%": [-2.0, -1.0, 0.0, 1.0, 2.0], "stress_GPa": [-19.91, -9.59, 0.0, 8.9, 17.17], "volume_change_per_unit_strain": 1.58, "lowest_form": {"mean_distance_from_F_to_its_4_nearest_B_Å": [1.577, 1.585, 1.593, 1.601, 1.61]}, "saddle": {"plane": ["(0 0 1)", "(0 0 1)", null, "(1 0 0)", "(1 0 0)"], "mean_distance_from_F_to_its_1_nearest_B_Å": [1.246, 1.247, 1.248, 1.25, 1.253]}, "barrier_eV": [1.311, 1.282, 1.227, 1.119, 0.983]}, "uniaxial_stress_along_[1 1 0]_unless_another_is_named": {"strain_%": [-1.0, 0.0, 1.0], "stress_GPa": [-9.6, 0.0, 8.99], "volume_change_per_unit_strain": 0.79, "lowest_form": {"mean_distance_from_F_to_its_4_nearest_B_Å": [1.589, 1.593, 1.598]}, "saddle": {"direction": ["[0 1 -1]", null, "[0 1 1]"], "mean_distance_from_F_to_its_1_nearest_B_Å": [1.249, 1.248, 1.252]}, "barrier_eV": [1.021, 1.227, 0.924]}}, "run_times": ["r²SCAN relaxation and search for lower states of the perfect supercell, in the DFT code (256 atoms): 100 s on 8 vCPUs (AMD EPYC).", "r²SCAN relaxation and search for lower states, in the DFT code (257 atoms): 123 s on 8 vCPUs (AMD EPYC).", "r²SCAN relaxations and searches for lower states under strain of the perfect supercell, in the DFT code, 6 runs (256 atoms): 153 to 431 s each on 8 vCPUs (AMD EPYC).", "r²SCAN relaxations and searches for lower states under strain, in the DFT code (257 atoms): 1,864 s on 8 vCPUs (Intel Xeon).", "r²SCAN saddle search and search for lower states, in the DFT code (257 atoms): 528 s on 8 vCPUs (AMD EPYC).", "r²SCAN saddle searches and searches for lower states under strain, in the DFT code (257 atoms): 2,846 s on 8 vCPUs (Intel Xeon).", "HSE06 relaxation and search for lower states of the perfect supercell, in the DFT code (256 atoms): 29 s on one H200.", "HSE06 relaxation and search for lower states, in the DFT code (257 atoms): 2,663 s on 8 vCPUs (Intel Xeon).", "HSE06 saddle search and search for lower states, in the DFT code (257 atoms): 3,137 s on 8 vCPUs (Intel Xeon).", "PBEsol relaxation and search for lower states of the perfect supercell, in the DFT code (256 atoms): 63 s on 8 vCPUs (AMD EPYC).", "PBEsol relaxation and search for lower states, in the DFT code (257 atoms): 212 s on 8 vCPUs (Intel Xeon).", "PBEsol saddle search and search for lower states, in the DFT code (257 atoms): 174 s on 8 vCPUs (Intel Xeon)."]}